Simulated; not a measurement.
{"formula": "Ca2Mg", "space_group": "P4/mmm", "property": "relaxed structure and formation energy", "method": {"name": "r²SCAN", "program": "dft", "known_error": "On alloys and other crystals with few anions or none in our tests, it missed measured formation enthalpies by 0.05 eV per atom and volumes by 1.5% on average. Its competing phases and elements may have used any of our builds. Put on one zero, their energies agreed within 0.13 meV per atom in nine of ten, but about one magnetic run in fifty ended in another state."}, "notes": ["A learned potential took the relaxation's first steps, and DFT finished it. No distortion of lower symmetry was looked for, except any that an order of spins or orbitals brings, so the crystal may be unstable against one.", "The hull is built from a list of measured and predicted phases of these elements, in the same method. Most of those were relaxed by a learned potential and then loosely by DFT, which in a few left the potential's cell as it was.", "The states at the Fermi level are averaged over about 0.1 eV.", "A label such as Ca1 counts that element's sites, in the structure's order.", "The formation energy is relative to fcc Ca and hcp Mg."], "caution": "Some of these results are doubtful; see the notes after them.", "structure": {"cell": {"a": 3.979, "c": 13.387}, "sites": [["Ca", "1a", 0, 0, 0], ["Ca", "1d", 0.5, 0.5, 0.5], ["Ca", "2g", 0, 0, 0.295], ["Mg", "2h", 0.5, 0.5, 0.1481]], "relaxed_in": "r²SCAN", "before_relaxation": {"source": "a calculated one from the Alexandria database", "space_group": "P4/mmm", "cell": {"a": 3.95, "c": 13.402}, "sites": [["Ca", "1a", 0, 0, 0], ["Ca", "1d", 0.5, 0.5, 0.5], ["Ca", "2g", 0, 0, 0.2968], ["Mg", "2h", 0.5, 0.5, 0.1487]]}}, "values": {"formation_energy_eV_per_atom": -0.053, "energy_above_hull_meV_per_atom": 13, "cohesive_energy_eV_per_atom": 2.01, "band_gap_eV": 0.0, "states_at_fermi_level_per_eV_per_atom": 0.9, "unenhanced_sommerfeld_coefficient_mJ_per_K2_per_mol_of_atoms": 2.12, "density_g_per_cm3": 1.64, "volume_Å3_per_atom": 35.32, "magnetic_order": "none", "dimensions_of_bonding": 3, "is_polar": false, "nearest_neighbours_Å": {"Ca–Mg": 3.43, "Ca–Ca": 3.93}, "neighbours": {"Ca1": "8 Mg at 3.44 Å and 6 Ca (2 at 3.95 and 4 at 3.98 Å)", "Ca2": "12 Ca (8 at 3.93 and 4 at 3.98 Å) [cuboctahedron]", "Ca3": "4 Mg at 3.43 Å and 9 Ca (4 at 3.93, 1 at 3.95 and 4 at 3.98 Å)", "Mg": "8 Ca (4 at 3.43 and 4 at 3.44 Å) [cube]"}, "shortest_distances_of_other_pairs_Å": {"Mg–Mg": 3.97}, "lowest_mixture_of_other_formulas": [{"formula": "CaMg2", "space_group": "P6_3/mmc", "share_of_atoms": 0.5, "formation_energy_eV_per_atom": -0.131, "structure_is_from": "the Materials Project"}, {"formula": "Ca", "share_of_atoms": 0.5}], "energy_above_that_mixture_meV_per_atom": 13}, "notes_on_the_results": {"notes": ["Another structure of this formula, one from the Materials Project in space group I4/mmm, lies 5 meV per atom above the crystal, which counts as a tie, and has nearly the same volume.", "No lower state came from starting with parallel or opposed spins. The first, coarse run had moments, which died in the relaxation."]}, "run_times": {"relaxation_and_ground_state": ["The learned potential PET-MAD, first guess at the structure, which DFT may not use (6 atoms): 10 s on 4 vCPUs (Intel Xeon).", "r²SCAN single point, 9 runs: from 4 s (6 atoms, 243 k-points, light settings) to 15 s (12 atoms, 100 k-points, spin-polarised, light settings) on 4 vCPUs, summing to 88 s.", "r²SCAN single point (12 atoms, 100 k-points, spin-polarised, light settings): 9 s on 16 vCPUs (AMD EPYC).", "r²SCAN relaxation, 3 runs (6 atoms, 4 steps): from 9 s to 10 s (both of those: 196 k-points, spin-polarised) on 16 vCPUs (AMD EPYC), summing to 28 s.", "r²SCAN single point with band energies (6 atoms, 196 k-points, bands at 123 k-points): 14 s on 4 vCPUs (Intel Xeon).", "Together these used 17 vCPU-minutes."]}}